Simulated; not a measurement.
{"formula": "Ba3Mg2Ag2Au4", "space_group": "P-3m1", "property": "plasma frequency and Fermi velocity", "method": {"name": "r²SCAN", "program": "The DFT code and BoltzTraP2 26.3.1", "known_error": "In our tests on 28 metals, its plasma frequencies missed the measured ones by 13% in the median and were mostly too high, most of all in the magnets Fe and FeSn, at 1.7 and 2.6 times the measured."}, "notes": ["BoltzTraP2 interpolated the bands from 220 irreducible k-points. The sums over the Fermi surface are at 300 K, without spin–orbit coupling. The plasma frequency is Drude's, unscreened. All electrons are taken to have one mean free path λ, which isn't calculated. Correlations that make electrons heavier are left out."], "structure": {"cell": {"a": 4.759, "c": 16.134}, "sites": [["Ba", "1a", 0, 0, 0], ["Ba", "2c", 0, 0, 0.2713], ["Mg", "2d", "1/3", "2/3", 0.4393], ["Ag", "2d", "1/3", "2/3", 0.8643], ["Au", "2d", "1/3", "2/3", 0.134], ["Au", "2d", "1/3", "2/3", 0.605]], "relaxed_in": "r²SCAN", "starting_structure": "a calculated one from the Alexandria database"}, "values": {"plasma_frequency_eV": 3.61, "rms_fermi_velocity_1e5_m_per_s": 6.67, "resistivity_times_mean_free_path_1e-16_ohm_m2": 26.6, "lowest_plasma_frequency_eV": 2.79, "highest_plasma_frequency_eV": 3.96, "resistivity_times_mean_free_path_along_best_axis_1e-16_ohm_m2": 21.4, "resistivity_times_mean_free_path_along_worst_axis_1e-16_ohm_m2": 52.6}, "ground_state": {"method": "r²SCAN", "program": "dft", "energy_above_hull_meV_per_atom": 56, "magnetic_order": "none"}, "notes_on_the_results": {"notes": ["The plasma frequency is 3.96 eV in the ab plane and 2.79 along c, with a root mean square of 3.61. On their own k-mesh, these sums have 0.32 states per eV and atom at the Fermi level.", "The resistivity times λ is 21.4 × 10⁻¹⁶ Ω m² in the ab plane and 52.6 along c, with a harmonic mean of 26.6."]}, "run_times": {"this_property": ["r²SCAN single point with band energies, 5 runs (11 atoms, 192 k-points): from 10 s (bands at 36 k-points) to 23 s (bands at 320 k-points) on 16 vCPUs (AMD EPYC), summing to 84 s.", "BoltzTraP2, band interpolation and Boltzmann transport, 3 runs (11 atoms, 6 bands): from 6 s (220 irreducible k-points) to 8 s (88 irreducible k-points) on 4 vCPUs (AMD EPYC), summing to 21 s.", "Together these used 24 vCPU-minutes."]}}